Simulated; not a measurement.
{"formula": "C24H28B2CaN16O2", "space_group": "P-1", "property": "orbital make-up of the electronic states", "method": {"name": "r²SCAN+rVV10, with Löwdin's projections of the states", "program": "our DFT code", "known_error": "In our tests on 61 crystals, our DFT code and VASP agreed within 0.05 eV on a centre and 1 point on a share nine times in ten, but another choice of orbitals often changes a share by 10 to 60% of itself, and typically moves a centre by 0.1 eV, or by 0.3 for an early metal's d and 0.7 for a metal's p."}, "notes": ["Our DFT code projects the states on free atoms' orbitals, made orthogonal by Löwdin's method, and our own script averages over energy, so counts and shares are approximate.", "A shell's centre is the mean energy of the middle 80% of its filled states, over all its element's atoms, and its marks are the means around their 10% and 90% points. Its count includes its share of the bonds, so a formally empty shell has one too.", "What a shell has below the lowest energy that is counted, as in the 2s bands of N, O and F, is left out, so its count can be short.", "Energies are from the valence-band top, and states are counted down to −12 eV. A shell may have gaps between its marks, so its centre is a mean and needn't be a level. Weight in a distant band can pull a mark far out, and the centre too.", "The shares of the highest filled and the lowest empty state are means over any states that are degenerate with them. Those within 0.3 eV can differ, since a flatter band nearby can outweigh that state.", "The rest of the states lies in shells that aren't named, such as most elements' outer s, or in no orbital, as between the atoms. Most metals' empty p shells aren't projected on, so their neighbours' counts and shares take in part of that weight.", "The empty d shell of Ca is projected on for the shares, and not for the counts.", "The d shell of Ca is wide enough to take in part of the neighbours' states, so its weight in the filled states can be too high.", "The remaining notes are on the crystal's structure and ground state.", "The gap in r²SCAN+rVV10 is typically 20 to 30% too narrow, by our tests."], "values": {"filled_shells": {"B 2p": {"electrons_per_atom": 1.5, "centre_eV": -6.7, "lower_mark_eV": -9.8, "upper_mark_eV": -4.3}, "C 2p": {"electrons_per_atom": 2.7, "centre_eV": -4.78, "lower_mark_eV": -9.5, "upper_mark_eV": -0.3}, "O 2p": {"electrons_per_atom": 5.1, "centre_eV": -3.61, "lower_mark_eV": -7.2, "upper_mark_eV": -1.5}, "N 2p": {"electrons_per_atom": 3.6, "centre_eV": -4.5, "lower_mark_eV": -9.8, "upper_mark_eV": -1.5}, "H 1s": {"electrons_per_atom": 0.7, "centre_eV": -6.51, "lower_mark_eV": -9.6, "upper_mark_eV": -4.5}}, "shares_within_0.3_eV_of_the_valence_band_top_percent": {"C 2p": 92, "N 2p": 7, "the rest": 1}, "shares_within_0.3_eV_of_the_conduction_band_bottom_percent": {"C 2p": 54, "N 2p": 31, "H 1s": 2, "Ca 3d": 1, "B 2p": 1, "the rest": 12}, "shares_of_the_highest_filled_state_percent": {"C 2p": 92, "N 2p": 7, "the rest": 1}, "shares_of_the_lowest_empty_state_percent": {"C 2p": 51, "N 2p": 33, "Ca 3d": 2, "H 1s": 2, "B 2p": 1, "the rest": 12}}, "structure": {"cell": {"a": 9.203, "b": 9.581, "c": 10.217, "alpha": 94.24, "beta": 107.75, "gamma": 117.26}, "sites": [["Ca", "1a", 0, 0, 0], ["B", "2i", 0.2664, 0.6263, 0.3531], ["C", "2i", 0.0096, 0.1835, 0.3107], ["C", "2i", 0.0502, 0.439, 0.8071], ["C", "2i", 0.0602, 0.3374, 0.3753], ["C", "2i", 0.117, 0.3548, 0.8815], ["C", "2i", 0.1652, 0.7991, 0.2084], ["C", "2i", 0.21, 0.3465, 0.2436], ["C", "2i", 0.2944, 0.2286, 0.6655], ["C", "2i", 0.3212, 0.8466, 0.5574], ["C", "2i", 0.3705, 0.6559, 0.6249], ["C", "2i", 0.3858, 0.8782, 0.7023], ["C", "2i", 0.3976, 0.2597, 0.587], ["C", "2i", 0.4455, 0.7038, 0.1912], ["O", "2i", 0.29, 0.1386, 0.0167], ["N", "2i", 0.0192, 0.7949, 0.1284], ["N", "2i", 0.1047, 0.1902, 0.2281], ["N", "2i", 0.1315, 0.6601, 0.2502], ["N", "2i", 0.1891, 0.4419, 0.3321], ["N", "2i", 0.3102, 0.7028, 0.5078], ["N", "2i", 0.3941, 0.2515, 0.8047], ["N", "2i", 0.4168, 0.7582, 0.7439], ["N", "2i", 0.4355, 0.6976, 0.3206], ["H", "2i", 0.016, 0.3807, 0.4468], ["H", "2i", 0.089, 0.9304, 0.6825], ["H", "2i", 0.1157, 0.5585, 0.7906], ["H", "2i", 0.1564, 0.1928, 0.631], ["H", "2i", 0.2534, 0.3909, 0.9388], ["H", "2i", 0.2807, 0.9115, 0.4868], ["H", "2i", 0.3015, 0.3943, 0.1912], ["H", "2i", 0.2976, 0.9007, 0.2385], ["H", "2i", 0.3255, 0.1809, 0.9387], ["H", "2i", 0.333, 0.6747, 0.0968], ["H", "2i", 0.3666, 0.2538, 0.4753], ["H", "2i", 0.3776, 0.5462, 0.6185], ["H", "2i", 0.4022, 0.1825, 0.1004], ["H", "2i", 0.408, 0.9771, 0.7787]], "relaxed_in": "r²SCAN+rVV10", "starting_structure": "a measured one from the Crystallography Open Database"}, "ground_state": {"method": "r²SCAN+rVV10", "program": "our DFT code", "energy_above_hull_meV_per_atom": 175, "magnetic_order": "none"}, "run_times": {"this_property": ["Our DFT code, r²SCAN+rVV10 single point with density of states, 2 runs (73 atoms, 36 k-points, 336-point k-mesh for the density of states): 5.0 to 5.5 min each on 16 vCPUs (AMD EPYC).", "Of these, the runs added for the analysis of the shells (methods run: r²SCAN+rVV10) used 88 vCPU-minutes.", "Of these, the runs added for the analysis of the band edges (methods run: r²SCAN+rVV10) used 81 vCPU-minutes.", "A calculation may also rest on runs that weren't added for it."]}}